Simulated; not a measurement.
{"formula": "V8Al", "space_group": "I4/mmm", "property": "relaxed structure and formation energy", "method": {"name": "r²SCAN", "program": "dft", "known_error": "On magnetic metals in our tests, it missed measured formation enthalpies by 0.08 eV per atom and volumes by 2% on average. Its competing phases and elements may have used any of our builds. Put on one zero, their energies agreed within 0.13 meV per atom in nine of ten, but about one magnetic run in fifty ended in another state."}, "notes": ["A learned potential took the relaxation's first steps, and DFT finished it. No distortion of lower symmetry was looked for, except any that an order of spins or orbitals brings, so the crystal may be unstable against one.", "The hull is built from a list of measured and predicted phases of these elements, in the same method. Most of those were relaxed by a learned potential and then loosely by DFT, which in a few left the potential's cell as it was.", "In our tests the cohesive energies of 22 transition metals missed by 0.4 eV per atom on average, and a compound carries its elements' errors in proportion.", "The states at the Fermi level are averaged over about 0.1 eV.", "A label such as V1 counts that element's sites, in the structure's order.", "The formation energy is relative to bcc V and fcc Al.", "Our list of phases has no other structure of this formula, so none was compared.", "r²SCAN can give a metal moments that are too large, or that the real one lacks, and can choose the wrong order."], "caution": "Some of these results are doubtful; see the notes after them.", "values": {"formation_energy_eV_per_atom": -0.08, "energy_above_hull_meV_per_atom": 43, "cohesive_energy_eV_per_atom": 4.63, "band_gap_eV": 0.0, "states_at_fermi_level_per_eV_per_atom": 0.97, "unenhanced_sommerfeld_coefficient_mJ_per_K2_per_mol_of_atoms": 2.29, "density_g_per_cm3": 5.84, "volume_Å3_per_atom": 13.73, "magnetic_order": "antiferromagnetic", "kind_of_order_is_decided_in_this_method": true, "net_moment_μB_per_formula_unit": 0.0, "dimensions_of_bonding": 3, "is_polar": false, "nearest_neighbours_Å": {"V–V": 2.51, "V–Al": 2.66}, "neighbours": {"V1": "12 V (6 at 2.51 to 2.63 and 6 at 2.96 to 3.09 Å) and 2 Al at 2.66 Å", "V2": "13 V (8 at 2.58 to 2.63 and 5 at 2.95 to 3.04 Å) and 1 Al at 3.03 Å", "Al": "12 V (8 at 2.66 and 4 at 3.03 Å) and 2 Al at 3.04 Å"}, "lowest_mixture_of_other_formulas": [{"formula": "V", "share_of_atoms": 0.556}, {"formula": "V3Al", "space_group": "Fm-3m", "share_of_atoms": 0.444, "formation_energy_eV_per_atom": -0.278, "structure_is_from": "our own calculations"}], "energy_above_that_mixture_meV_per_atom": 43}, "structure": {"cell": {"a": 9.01, "c": 3.045}, "sites": [["V", "8h", 0.3284, 0.3284, 0], ["V", "8i", 0.3364, 0, 0], ["Al", "2a", 0, 0, 0]], "relaxed_in": "r²SCAN", "before_relaxation": {"source": "a calculated one from the Alexandria database", "space_group": "I4/mmm", "cell": {"a": 9.008, "c": 3.051}, "sites": [["V", "8h", 0.3266, 0.3266, 0], ["V", "8i", 0.3357, 0, 0], ["Al", "2a", 0, 0, 0]]}}, "notes_on_the_results": {"notes": ["The relaxed crystal is itself among the listed phases, one from Alexandria.", "In its magnetic order, a distortion strains the crystal by up to 0.8%, which is averaged out in the structure that is given."]}, "run_times": {"relaxation_and_ground_state": ["The learned potential PET-OMat, first guess at the structure, which DFT may not use (9 atoms): 7 s on 4 vCPUs (Intel Xeon).", "r²SCAN single point, 23 runs: from 7 s (9 atoms, 375 k-points, light settings) to 56 s (9 atoms, 375 k-points, spin-polarised, light settings) on 4 vCPUs (AMD EPYC), summing to 11 min.", "r²SCAN single point, 14 runs (spin-polarised): from 13 s (18 atoms, 160 k-points, light settings) to 43 s (18 atoms, 384 k-points) on 16 vCPUs (AMD EPYC), summing to 5.0 min.", "r²SCAN relaxation (9 atoms, 375 k-points, 6 steps): 19 s on 4 vCPUs (AMD EPYC).", "r²SCAN relaxation, 3 runs (spin-polarised): from 18 s (9 atoms, 375 k-points, 7 steps) to 87 s (18 atoms, 168 k-points, 8 steps) on 16 vCPUs (AMD EPYC), summing to 2.1 min.", "r²SCAN single point with band energies (18 atoms, 384 k-points, bands at 266 k-points, spin-polarised): 75 s on 16 vCPUs (AMD EPYC).", "Together these used 3.0 vCPU-hours."]}}